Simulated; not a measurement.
{"material": "NiAl(110) on MgO(001) (rock salt structure)", "family": "metal films on oxides and halides", "design": {"metal": "NiAl(110)", "substrate": "MgO(001)"}, "interface": "NiAl(110) on MgO(001) (rock salt structure)", "metal_structure": "caesium chloride", "model": "A clean film on a clean face, at 0 K. It is strained to a common cell with at least six of its atoms to a layer, and never to a smaller one or a multiple of that, even where the two lattices match, so it usually meets the face at many different sites. The work of adhesion is the work to part them, or twice the metal's surface energy if that is less. The contact angle follows from it by the Young–Dupré equation.", "method": "r²SCAN+rVV10 with PAW at 450 eV, in the DFT code. The learned potential PET-MAD searched for the face's reconstruction and the film's placing, and DFT relaxed the lowest that it found, with the ceramic's lower half held and the film's outer layers rigid. There is no dipole correction. Each material's crystal and surface energy, and an insulator's band edges, were calculated once beforehand, and aren't among this design's timed runs.", "check_against_measurements": {"summary": "The work of adhesion was compared with published wetting, mostly read at second hand (Harding 1970, Ogino 1973, Li 1992, Gladkikh 2015, and others). Nearly all is of liquid drops, whose works were divided by 0.78, the median ratio of the liquids' measured tensions to the calculated surface energies. On 46 pairs, changes were 0.73 J/m² off, against 0.84 for predicting none, but changes of substrate alone were no better than predicting none, and Fe, Co and Ni on silica came out about 1 J/m² too low. So the least change is supported only for a change of metal. A single contact angle, fitted to all pairs, does better, at 0.60. Pairs that reacted in the laboratory were left out, though some are allowed here, such as Ti on MgO. The angle was not scored, and the height and the barrier are unchecked. Three pairs that were found later, on Y₂O₃ and BaTiO₃, were missed by 0.4 to 0.6 J/m², and leave those figures nearly as they are. Only 16 of the listed crystals were compared, so the rest are unchecked, as are films of Sb, Bi and compounds.", "properties": {"work of adhesion": {"bar": "missed, with an error in a change of 0.73 J/m² where at most 0.45 was allowed, and 73% of signs right where 80% were needed", "least_change_taken_as_resolved": "0.8 J/m²"}}, "failed": {"a work of adhesion's change between two substrates": "an error in a change of 0.68 J/m², against a bar of 0.45 and 0.60 for predicting no change"}}, "warnings": ["The film is perfectly ordered, and none of its elements is let gather at a face. Its contact angle is only formal."], "caution": "Some of these results are doubtful; see the notes after them.", "work_of_adhesion_J_per_m2": 0.68, "work_to_part_J_per_m2": 0.68, "work_to_part_before_sides_relax_J_per_m2": 1.16, "work_to_part_by_PET_MAD_J_per_m2": 0.34, "given_back_as_sides_relax_J_per_m2": {"film": 0.24, "ceramic": 0.25}, "contact_angle_degrees": 131, "metal_surface_energy_J_per_m2": 2.0, "ceramic_surface_energy_mean_of_both_faces_J_per_m2": 1.26, "first_layer_above_highest_ceramic_atom_angstrom": 2.58, "first_layer_to_nearest_ceramic_atom": {"Al–O": {"least_angstrom": 1.9, "mean_angstrom": 2.96, "film_atoms": 7, "film_atoms_near_the_least": 2, "near_means_within_angstrom": 0.35}, "Al–Mg": {"least_angstrom": 2.98, "mean_angstrom": 3.13, "film_atoms": 7, "film_atoms_near_the_least": 7, "near_means_within_angstrom": 0.35}, "Ni–O": {"least_angstrom": 3.25, "mean_angstrom": 3.4, "film_atoms": 7, "film_atoms_near_the_least": 7, "near_means_within_angstrom": 0.35}, "Ni–Mg": {"least_angstrom": 3.11, "mean_angstrom": 3.29, "film_atoms": 7, "film_atoms_near_the_least": 6, "near_means_within_angstrom": 0.35}}, "in_the_top_angstrom_of_a_cell_of_the_bare_face": "1 O and 1 Mg", "area_angstrom2": 79.2, "film_principal_strains": [0.0382, -0.0561], "angle_as_laid_between_film_shortest_in_plane_bond_and_face_shortest_repeat_degrees": 5.2, "k_mesh": [4, 2, 1], "electron_barrier_with_HSE06_edges_eV": 3.53, "ceramic_HSE06_gap_on_its_mesh_eV": 6.61, "barrier_range_over_the_middle_atoms_eV": 0.6, "barrier_definition": "The bulk's HSE06 conduction edge, lined up on the electrostatic potential at the slab's middle atoms, less the slab's r²SCAN+rVV10 Fermi level. The range is the span of those atoms' line-ups. That span is between single sites of a thin, relaxed slab, and isn't the mean's error. In 173 test designs the innermost atoms alone moved the mean by at most about 0.25 eV.", "bulk_HSE06_and_r2SCAN_edges_seconds_on_16_CPUs": 3, "crystals": ["NiAl is indexed in Pm-3m, with a = 2.857 Å, as DFT relaxed it. It started from the Crystallography Open Database's entry 9008802, which PET-MAD relaxed first."], "structure_relaxed_by_PET_MAD": {"cell_angstrom": [[2.966, 5.933, 0.0], [-11.866, 2.966, 0.0], [0.0, 0.0, 26.43]], "elements": ["O", "O", "O", "O", "O", "O", "O", "O", "O", "Mg", "Mg", "Mg", "Mg", "Mg", "Mg", "Mg", "Mg", "Mg", "O", "O", "O", "O", "O", "O", "O", "O", "O", "Mg", "Mg", "Mg", "Mg", "Mg", "Mg", "Mg", "Mg", "Mg", "O", "O", "O", "O", "O", "O", "O", "O", "O", "Mg", "Mg", "Mg", "Mg", "Mg", "Mg", "Mg", "Mg", "Mg", "O", "O", "O", "O", "O", "O", "O", "O", "O", "Mg", "Mg", "Mg", "Mg", "Mg", "Mg", "Mg", "Mg", "Mg", "Al", "Al", "Al", "Al", "Al", "Al", "Al", "Ni", "Ni", "Ni", "Ni", "Ni", "Ni", "Ni", "Al", "Al", "Al", "Al", "Al", "Al", "Al", "Ni", "Ni", "Ni", "Ni", "Ni", "Ni", "Ni", "Al", "Al", "Al", "Al", "Al", "Al", "Al", "Ni", "Ni", "Ni", "Ni", "Ni", "Ni", "Ni", "Al", "Al", "Al", "Al", "Al", "Al", "Al", "Ni", "Ni", "Ni", "Ni", "Ni", "Ni", "Ni"], "positions_angstrom": [[-7.416, 4.45, 5.5], [-7.416, 7.416, 5.5], [-4.45, 4.45, 5.5], [-4.45, 7.416, 5.5], [-1.483, 4.45, 5.5], [-4.45, 1.483, 5.5], [-10.383, 4.45, 5.5], [1.483, 4.45, 5.5], [-1.483, 1.483, 5.5], [-8.899, 2.966, 5.54], [-8.899, 5.933, 5.54], [-5.933, 2.966, 5.54], [-5.933, 5.933, 5.54], [-2.966, 2.966, 5.54], [-2.966, 5.933, 5.54], [2.966, 5.933, 5.54], [0.0, 2.966, 5.54], [0.0, 5.933, 5.54], [-8.899, 2.966, 7.622], [-8.899, 5.933, 7.622], [-5.933, 2.966, 7.622], [-5.933, 5.933, 7.622], [-2.966, 2.966, 7.622], [-2.966, 5.933, 7.622], [0.0, 0.0, 7.622], [-0.0, 2.966, 7.622], [-0.0, 5.933, 7.622], [-7.416, 4.45, 7.622], [-7.416, 7.416, 7.622], [-4.45, 4.45, 7.622], [-4.45, 7.416, 7.622], [-1.483, 4.45, 7.622], [-4.45, 1.483, 7.622], [-10.383, 4.45, 7.622], [1.483, 4.45, 7.622], [-1.483, 1.483, 7.622], [-7.416, 4.45, 9.768], [-7.43, 7.399, 9.73], [-4.484, 4.431, 9.735], [-4.435, 7.435, 9.731], [-1.481, 4.451, 9.706], [-4.474, 1.504, 9.734], [-10.347, 4.47, 9.735], [1.508, 4.43, 9.734], [-1.484, 1.484, 9.704], [-8.894, 2.975, 9.736], [-8.901, 5.943, 9.686], [-5.931, 2.957, 9.688], [-5.938, 5.926, 9.736], [-2.975, 2.96, 9.732], [-2.95, 5.933, 9.734], [-0.015, 0.002, 9.733], [0.009, 2.974, 9.731], [-0.0, 5.935, 9.739], [-8.889, 2.982, 11.783], [-8.846, 5.984, 12.2], [-5.989, 2.922, 12.2], [-5.942, 5.921, 11.78], [-2.988, 2.975, 11.78], [-2.959, 5.929, 11.779], [-0.002, 0.007, 11.775], [0.024, 2.96, 11.779], [0.004, 5.935, 11.793], [-7.417, 4.453, 11.956], [-7.38, 7.491, 11.857], [-4.408, 4.487, 11.877], [-4.485, 7.342, 11.858], [-1.483, 4.418, 11.843], [-4.401, 1.424, 11.969], [-10.422, 4.413, 11.878], [1.438, 4.511, 11.962], [-1.48, 1.516, 11.841], [-12.712, 12.98, 14.9], [-8.103, 10.769, 14.891], [-10.181, 14.221, 14.855], [-3.206, 8.744, 14.12], [-5.715, 12.029, 14.125], [-10.644, 9.527, 14.854], [-5.962, 7.42, 14.834], [-12.965, 10.622, 14.954], [-8.317, 8.377, 14.888], [-10.41, 11.875, 14.916], [-3.608, 6.475, 14.895], [-5.673, 9.777, 14.894], [-7.851, 13.123, 14.95], [-3.29, 10.994, 14.891], [-11.675, 11.246, 16.89], [-7.015, 9.105, 16.85], [-9.146, 12.5, 16.887], [-14.239, 9.986, 16.88], [-4.48, 10.389, 16.859], [-9.551, 7.828, 16.877], [-1.947, 11.673, 16.851], [-2.166, 9.334, 16.896], [-9.343, 10.158, 16.925], [-11.478, 13.589, 16.928], [-4.695, 8.075, 16.892], [-6.791, 11.444, 16.897], [-11.894, 8.907, 16.929], [-4.265, 12.703, 16.893], [-12.743, 12.932, 18.91], [-8.082, 10.813, 18.91], [-10.201, 14.204, 18.91], [-3.42, 8.694, 18.91], [-5.539, 12.085, 18.91], [-10.624, 9.542, 18.91], [-5.963, 7.423, 18.91], [-12.955, 10.601, 18.91], [-8.294, 8.482, 18.91], [-10.412, 11.873, 18.91], [-3.632, 6.364, 18.91], [-5.751, 9.754, 18.91], [-7.87, 13.144, 18.91], [-3.208, 11.025, 18.91], [-11.684, 11.237, 20.93], [-7.022, 9.118, 20.93], [-9.141, 12.508, 20.93], [-14.226, 9.966, 20.93], [-4.48, 10.389, 20.93], [-9.565, 7.847, 20.93], [-1.937, 11.661, 20.93], [-2.149, 9.33, 20.93], [-9.353, 10.178, 20.93], [-11.472, 13.568, 20.93], [-4.691, 8.059, 20.93], [-6.81, 11.449, 20.93], [-11.896, 8.906, 20.93], [-4.268, 12.72, 20.93]]}, "structure_relaxed_by_DFT": {"cell_angstrom": [[2.966, 5.933, 0.0], [-11.866, 2.966, 0.0], [0.0, 0.0, 26.43]], "elements": ["O", "O", "O", "O", "O", "O", "O", "O", "O", "Mg", "Mg", "Mg", "Mg", "Mg", "Mg", "Mg", "Mg", "Mg", "O", "O", "O", "O", "O", "O", "O", "O", "O", "Mg", "Mg", "Mg", "Mg", "Mg", "Mg", "Mg", "Mg", "Mg", "O", "O", "O", "O", "O", "O", "O", "O", "O", "Mg", "Mg", "Mg", "Mg", "Mg", "Mg", "Mg", "Mg", "Mg", "O", "O", "O", "O", "O", "O", "O", "O", "O", "Mg", "Mg", "Mg", "Mg", "Mg", "Mg", "Mg", "Mg", "Mg", "Al", "Al", "Al", "Al", "Al", "Al", "Al", "Ni", "Ni", "Ni", "Ni", "Ni", "Ni", "Ni", "Al", "Al", "Al", "Al", "Al", "Al", "Al", "Ni", "Ni", "Ni", "Ni", "Ni", "Ni", "Ni", "Al", "Al", "Al", "Al", "Al", "Al", "Al", "Ni", "Ni", "Ni", "Ni", "Ni", "Ni", "Ni", "Al", "Al", "Al", "Al", "Al", "Al", "Al", "Ni", "Ni", "Ni", "Ni", "Ni", "Ni", "Ni"], "positions_angstrom": [[-7.416, 4.45, 5.5], [-7.416, 7.416, 5.5], [-4.45, 4.45, 5.5], [-4.45, 7.416, 5.5], [-1.483, 4.45, 5.5], [-4.45, 1.483, 5.5], [-10.383, 4.45, 5.5], [1.483, 4.45, 5.5], [-1.483, 1.483, 5.5], [-8.899, 2.966, 5.54], [-8.899, 5.933, 5.54], [-5.933, 2.966, 5.54], [-5.933, 5.933, 5.54], [-2.966, 2.966, 5.54], [-2.966, 5.933, 5.54], [2.966, 5.933, 5.54], [0.0, 2.966, 5.54], [0.0, 5.933, 5.54], [-8.899, 2.966, 7.622], [-8.899, 5.933, 7.622], [-5.933, 2.966, 7.622], [-5.933, 5.933, 7.622], [-2.966, 2.966, 7.622], [-2.966, 5.933, 7.622], [0.0, 0.0, 7.622], [0.0, 2.966, 7.622], [0.0, 5.933, 7.622], [-7.416, 4.45, 7.622], [-7.416, 7.416, 7.622], [-4.45, 4.45, 7.622], [-4.45, 7.416, 7.622], [-1.483, 4.45, 7.622], [-4.45, 1.483, 7.622], [-10.383, 4.45, 7.622], [1.483, 4.45, 7.622], [-1.483, 1.483, 7.622], [-7.418, 4.45, 9.77], [-7.432, 7.397, 9.73], [-4.488, 4.431, 9.737], [-4.436, 7.436, 9.731], [-1.483, 4.452, 9.704], [-4.477, 1.506, 9.74], [-10.347, 4.469, 9.737], [1.508, 4.428, 9.739], [-1.486, 1.482, 9.704], [-8.895, 2.974, 9.727], [-8.902, 5.942, 9.668], [-5.932, 2.957, 9.668], [-5.94, 5.926, 9.727], [-2.974, 2.961, 9.723], [-2.953, 5.932, 9.725], [-0.015, 0.001, 9.724], [0.006, 2.972, 9.723], [-0.001, 5.933, 9.729], [-8.886, 2.982, 11.779], [-8.851, 5.982, 12.227], [-5.991, 2.919, 12.228], [-5.951, 5.919, 11.778], [-2.993, 2.976, 11.777], [-2.964, 5.934, 11.773], [-0.005, -0.0, 11.772], [0.023, 2.958, 11.777], [-0.002, 5.934, 11.8], [-7.419, 4.452, 11.915], [-7.381, 7.492, 11.823], [-4.407, 4.491, 11.844], [-4.49, 7.341, 11.823], [-1.486, 4.42, 11.813], [-4.405, 1.428, 11.92], [-10.429, 4.409, 11.845], [1.434, 4.506, 11.917], [-1.483, 1.514, 11.812], [-12.709, 12.98, 14.895], [-8.1, 10.763, 14.889], [-10.173, 14.223, 14.857], [-3.214, 8.747, 14.12], [-5.713, 12.024, 14.121], [-10.639, 9.519, 14.855], [-5.955, 7.419, 14.828], [-12.966, 10.628, 15.0], [-8.314, 8.369, 14.928], [-10.405, 11.871, 14.968], [-3.597, 6.473, 14.931], [-5.647, 9.771, 14.934], [-7.839, 13.112, 14.996], [-3.302, 10.999, 14.936], [-11.674, 11.246, 16.902], [-7.005, 9.104, 16.855], [-9.136, 12.499, 16.9], [-14.231, 9.981, 16.893], [-4.475, 10.388, 16.886], [-9.548, 7.83, 16.893], [-1.943, 11.672, 16.856], [-2.166, 9.336, 16.91], [-9.342, 10.159, 16.934], [-11.47, 13.586, 16.935], [-4.677, 8.07, 16.902], [-6.782, 11.441, 16.909], [-11.889, 8.906, 16.936], [-4.271, 12.706, 16.902], [-12.738, 12.932, 18.917], [-8.076, 10.813, 18.917], [-10.196, 14.204, 18.917], [-3.415, 8.694, 18.917], [-5.534, 12.085, 18.917], [-10.619, 9.542, 18.917], [-5.958, 7.423, 18.917], [-12.95, 10.601, 18.917], [-8.288, 8.482, 18.917], [-10.407, 11.873, 18.917], [-3.627, 6.364, 18.917], [-5.746, 9.754, 18.917], [-7.865, 13.144, 18.917], [-3.203, 11.025, 18.917], [-11.679, 11.237, 20.937], [-7.017, 9.118, 20.937], [-9.136, 12.508, 20.937], [-14.221, 9.966, 20.937], [-4.474, 10.39, 20.937], [-9.56, 7.847, 20.937], [-1.932, 11.661, 20.937], [-2.144, 9.33, 20.937], [-9.348, 10.178, 20.937], [-11.467, 13.568, 20.937], [-4.686, 8.059, 20.937], [-6.805, 11.449, 20.937], [-11.891, 8.906, 20.937], [-4.262, 12.72, 20.937]]}, "notes_on_the_results": {"warnings": ["The ceramic's top, from which the height is taken, is at its highest O, and 0.38 Å above the bare face's. Of the atoms in its outer 1 Å, 2 of 9 O have risen by 0.38 Å and 3 of 9 Mg have risen by 0.12 Å. The rest have kept their heights within 0.1 Å."]}, "run_times": ["search of a film's placings with PET-MAD (128 atoms): 56 s on 16 vCPUs (Intel Xeon).", "r²SCAN+rVV10 relaxation of a slab, 5 runs (56 to 128 atoms): 18 to 185 s each on 16 vCPUs (AMD EPYC).", "r²SCAN+rVV10 levels of a slab (128 atoms): 47 s on 16 vCPUs (AMD EPYC)."]}